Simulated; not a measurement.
{"material": "amorphous GeO₂ on InP", "family": "amorphous insulators on silicon, germanium and other cubic channels", "design": {"channel": "InP", "host": "Ge", "guest": null, "share": 0.2, "nitrogen": 0}, "what": "one periodic stack of amorphous GeO₂ and InP(001), with two interfaces", "formula": "In48Ge53O118P40", "method": "A stack is periodic, with two abrupt interfaces on InP(001), and has no native oxide, interlayer, hydrogen or fixed charge. Both of the channel's faces end in In. The insulator has just enough extra anions to take the electrons of the faces' cut bonds. The insulator was melted and quenched between the faces by the learned potential PET-MAD, with every mass set to 25 u, under restraints that keep the channel whole, its back bonds free of anions, the anions apart and the film unpolarised. Then r²SCAN relaxed it for up to about eight steps at one k-point, with the channel's inner planes held, and lined up the two sides by the potentials at their atoms. The insulator's edges are medians over 6 cells of the glass alone, which PET-MAD quenched and r²SCAN relaxed. They are from PBE0 with 1/ε∞ of exact exchange, in one snapshot of PET-MAD's zero-point and 300 K vibrations. The channel's edges are HSE06's at r²SCAN's lattice, with the valence edge raised as spin–orbit coupling raises r²SCAN's. The code is our DFT code, but for the channel's lattice and spin–orbit shift and the glass's ε∞, which are VASP's.", "check_against_measurements": {"summary": "This method failed its check, against internal photoemission from one group on 12 channels and photoemission from seven groups on silicon. Between channels, a change in the insulator's conduction edge over the channel's valence edge was 0.68 eV off (root mean square), where 0.5 was allowed and predicting no change gives 0.70. A change of insulator was 0.69 eV off for electrons, against 0.64, and 0.87 for holes, against 0.92. Without silica, both were about twice as far off as predicting no change. Against internal photoemission, the conduction edges of insulators other than silica lay 0.5 eV too low on silicon, on average, and 0.5 eV too high on germanium. Barriers for holes were 0.7 eV too high on average, and Al₂O₃'s and HfO₂'s on silicon 0.9 to 2.3 eV too high. Nine of the alloy channels weren't compared, SiGe among them. The channel's gap, which the barrier for electrons subtracts, is unchecked, as are the density, the permittivity and the bonds.", "properties": {}}, "caveats": ["The potential feels no long-range field, and it sets where the ions near the interface end up, and so the interface's dipole. Melting eight pairs again in r²SCAN moved their mean barriers by up to 0.7 eV, and the standard errors leave that out.", "A stack has a gap if r²SCAN gives it over 0.3 eV at its one k-point. The others are averaged in, and the mean is unsound if they are the majority.", "By our own rule, a cell is partly crystallised if its cations' strongest Bragg peak is over half a perfect crystal's. Glassy ones have 0.15 to 0.4 of it, and some lie between.", "The hybrid's gaps of these glasses can miss those of real films by about 2 eV either way. Silica's is 9.9 eV against a measured 8.9 (Afanas'ev and Stesmans, 2000)."], "this_stack": {"electron_barrier_ev": 2.196, "hole_barrier_ev": 3.12, "r2scan_gap_at_one_k_point_ev": 0.073}, "mean_of_all_stacks": {"electron_barrier_ev": 1.471, "hole_barrier_ev": 3.845, "percent_with_a_gap": 70.0}, "partly_crystallised": false, "strongest_bragg_peak_of_the_cations": 0.162, "mean_atom_of_the_channel_faces": {"bonds_to_insulator_anions": 2.875, "bonds_to_insulator_cations": 0.438, "bonds_along_the_face": 0.0, "share_with_under_four_bonds": 0.0}, "largest_force_left_ev_angstrom": 0.119, "quench_ps": 14.1, "structure_from_learned_potential": {"lattice_angstrom": [[11.81, 0.0, 0.0], [0.0, 11.81, 0.0], [0.0, 0.0, 34.885]], "sites_fractional": [["In", 0.9913, 0.0015, 0.4337], ["In", 0.2451, 0.2278, 0.431], ["In", 0.9918, 0.4868, 0.4017], ["In", 0.2746, 0.7615, 0.4187], ["In", 0.4623, 0.9953, 0.4347], ["In", 0.7508, 0.2839, 0.4248], ["In", 0.4878, 0.4734, 0.4292], ["In", 0.7684, 0.767, 0.4324], ["P", 0.1371, 0.3575, 0.3783], ["P", 0.3803, 0.1299, 0.3821], ["P", 0.129, 0.8878, 0.3838], ["P", 0.3822, 0.6172, 0.3797], ["P", 0.624, 0.3905, 0.3776], ["P", 0.8671, 0.1273, 0.3869], ["P", 0.6238, 0.8778, 0.3894], ["P", 0.8714, 0.6422, 0.3762], ["In", 0.9943, 0.2406, 0.3396], ["In", 0.2537, 0.0049, 0.3393], ["In", 0.0104, 0.7608, 0.3387], ["In", 0.2523, 0.501, 0.3382], ["In", 0.5039, 0.2532, 0.3389], ["In", 0.7458, 0.998, 0.3426], ["In", 0.5074, 0.752, 0.3415], ["In", 0.753, 0.5088, 0.3365], ["P", 0.125, 0.125, 0.2962], ["P", 0.375, 0.375, 0.2962], ["P", 0.125, 0.625, 0.2962], ["P", 0.375, 0.875, 0.2962], ["P", 0.625, 0.125, 0.2962], ["P", 0.875, 0.375, 0.2962], ["P", 0.625, 0.625, 0.2962], ["P", 0.875, 0.875, 0.2962], ["In", 0.0, 0.0, 0.2539], ["In", 0.25, 0.25, 0.2539], ["In", 0.0, 0.5, 0.2539], ["In", 0.25, 0.75, 0.2539], ["In", 0.5, 0.0, 0.2539], ["In", 0.75, 0.25, 0.2539], ["In", 0.5, 0.5, 0.2539], ["In", 0.75, 0.75, 0.2539], ["P", 0.125, 0.375, 0.2116], ["P", 0.375, 0.125, 0.2116], ["P", 0.125, 0.875, 0.2116], ["P", 0.375, 0.625, 0.2116], ["P", 0.625, 0.375, 0.2116], ["P", 0.875, 0.125, 0.2116], ["P", 0.625, 0.875, 0.2116], ["P", 0.875, 0.625, 0.2116], ["In", 0.0, 0.25, 0.1693], ["In", 0.25, 0.0, 0.1693], ["In", 0.0, 0.75, 0.1693], ["In", 0.25, 0.5, 0.1693], ["In", 0.5, 0.25, 0.1693], ["In", 0.75, 0.0, 0.1693], ["In", 0.5, 0.75, 0.1693], ["In", 0.75, 0.5, 0.1693], ["P", 0.125, 0.125, 0.1269], ["P", 0.375, 0.375, 0.1269], ["P", 0.125, 0.625, 0.1269], ["P", 0.375, 0.875, 0.1269], ["P", 0.625, 0.125, 0.1269], ["P", 0.875, 0.375, 0.1269], ["P", 0.625, 0.625, 0.1269], ["P", 0.875, 0.875, 0.1269], ["In", 0.9998, 0.0022, 0.0844], ["In", 0.2558, 0.2438, 0.084], ["In", 0.9984, 0.5016, 0.0854], ["In", 0.2572, 0.7449, 0.083], ["In", 0.4946, 0.0038, 0.0847], ["In", 0.7466, 0.2557, 0.0853], ["In", 0.4959, 0.5038, 0.0816], ["In", 0.7442, 0.7532, 0.0851], ["P", 0.1289, 0.3756, 0.0475], ["P", 0.3886, 0.1331, 0.039], ["P", 0.1292, 0.8768, 0.0432], ["P", 0.3832, 0.6344, 0.0367], ["P", 0.6259, 0.3758, 0.0407], ["P", 0.886, 0.1435, 0.0452], ["P", 0.6108, 0.8705, 0.0433], ["P", 0.8661, 0.6242, 0.0453], ["In", 0.0163, 0.271, 0.9957], ["In", 0.257, 0.0058, 0.0017], ["In", 0.0091, 0.7379, 0.0081], ["In", 0.2438, 0.4981, 0.0], ["In", 0.5162, 0.2641, 0.9872], ["In", 0.7389, 0.0222, 0.0185], ["In", 0.4998, 0.7754, 0.9833], ["In", 0.7439, 0.5081, 0.9946], ["Ge", 0.8768, 0.5829, 0.6442], ["O", 0.5585, 0.1899, 0.6828], ["Ge", 0.3299, 0.9871, 0.6156], ["O", 0.1166, 0.5601, 0.609], ["O", 0.9682, 0.4437, 0.7632], ["O", 0.829, 0.1611, 0.6335], ["O", 0.5212, 0.6029, 0.4654], ["Ge", 0.6157, 0.1104, 0.7199], ["Ge", 0.0579, 0.9812, 0.5934], ["O", 0.5229, 0.4392, 0.5816], ["O", 0.5755, 0.184, 0.7615], ["O", 0.3115, 0.9226, 0.5221], ["O", 0.2719, 0.3875, 0.8949], ["Ge", 0.3783, 0.4515, 0.5732], ["O", 0.1241, 0.1178, 0.9902], ["O", 0.955, 0.746, 0.8631], ["Ge", 0.6106, 0.6731, 0.8907], ["O", 0.6533, 0.8072, 0.5841], ["O", 0.0278, 0.0077, 0.9045], ["O", 0.3439, 0.8463, 0.8874], ["O", 0.5241, 0.7192, 0.854], ["Ge", 0.9961, 0.0693, 0.86], ["O", 0.193, 0.3017, 0.4891], ["O", 0.9776, 0.857, 0.7029], ["O", 0.9565, 0.1825, 0.9499], ["O", 0.3783, 0.4548, 0.523], ["Ge", 0.0881, 0.4606, 0.6449], ["O", 0.4307, 0.718, 0.5298], ["O", 0.6162, 0.4286, 0.9582], ["Ge", 0.8407, 0.1975, 0.6818], ["O", 0.3741, 0.8184, 0.7146], ["O", 0.4213, 0.826, 0.4524], ["O", 0.9785, 0.7837, 0.7793], ["O", 0.114, 0.1194, 0.8355], ["O", 0.8071, 0.3391, 0.6896], ["Ge", 0.2906, 0.453, 0.7121], ["O", 0.278, 0.3426, 0.5821], ["O", 0.4872, 0.464, 0.8892], ["Ge", 0.5932, 0.2006, 0.4874], ["O", 0.9068, 0.5006, 0.521], ["O", 0.7733, 0.1038, 0.5573], ["Ge", 0.7721, 0.7838, 0.9484], ["O", 0.7652, 0.8586, 0.6624], ["Ge", 0.4899, 0.3193, 0.682], ["O", 0.3552, 0.5697, 0.6017], ["O", 0.1876, 0.9488, 0.6152], ["O", 0.2707, 0.2316, 0.7906], ["Ge", 0.2329, 0.6497, 0.6082], ["O", 0.7672, 0.6253, 0.4667], ["O", 0.9806, 0.5185, 0.6728], ["O", 0.7635, 0.106, 0.712], ["O", 0.7619, 0.9289, 0.9626], ["O", 0.541, 0.24, 0.5321], ["Ge", 0.0589, 0.2035, 0.6382], ["O", 0.3585, 0.1185, 0.5944], ["O", 0.4044, 0.8786, 0.5923], ["Ge", 0.3408, 0.8122, 0.5528], ["Ge", 0.2145, 0.9966, 0.4954], ["O", 0.7565, 0.5788, 0.6728], ["O", 0.636, 0.0184, 0.6204], ["O", 0.2496, 0.7295, 0.6502], ["O", 0.01, 0.5758, 0.4551], ["Ge", 0.4983, 0.495, 0.9385], ["O", 0.0784, 0.1603, 0.4501], ["O", 0.7138, 0.7747, 0.9024], ["O", 0.7045, 0.6892, 0.9789], ["O", 0.5517, 0.9774, 0.7208], ["Ge", 0.2447, 0.8887, 0.8002], ["O", 0.8979, 0.1777, 0.8646], ["O", 0.3558, 0.5848, 0.7082], ["O", 0.8208, 0.4705, 0.8243], ["O", 0.0343, 0.3416, 0.6227], ["O", 0.6099, 0.3704, 0.8189], ["O", 0.9227, 0.7617, 0.9485], ["O", 0.0447, 0.9173, 0.5499], ["Ge", 0.0827, 0.1046, 0.9399], ["O", 0.1553, 0.7016, 0.7243], ["Ge", 0.2845, 0.7107, 0.6985], ["O", 0.7944, 0.276, 0.7772], ["O", 0.3902, 0.3458, 0.7184], ["O", 0.2182, 0.9872, 0.9428], ["Ge", 0.8735, 0.5304, 0.4736], ["Ge", 0.0123, 0.7153, 0.9075], ["O", 0.9299, 0.9646, 0.8318], ["O", 0.9996, 0.5682, 0.9109], ["Ge", 0.7198, 0.456, 0.698], ["O", 0.7276, 0.321, 0.8868], ["O", 0.1437, 0.8557, 0.8359], ["O", 0.6766, 0.1434, 0.8321], ["O", 0.6913, 0.5541, 0.8807], ["O", 0.7111, 0.6226, 0.5474], ["O", 0.9033, 0.8547, 0.4564], ["O", 0.6279, 0.7988, 0.4976], ["Ge", 0.9626, 0.8709, 0.5079], ["O", 0.208, 0.4317, 0.6717], ["O", 0.1422, 0.7627, 0.923], ["O", 0.6298, 0.1137, 0.9796], ["O", 0.2207, 0.738, 0.5685], ["Ge", 0.0236, 0.5003, 0.9549], ["O", 0.3283, 0.4073, 0.4475], ["Ge", 0.1057, 0.6411, 0.4895], ["Ge", 0.8307, 0.4206, 0.7766], ["Ge", 0.6603, 0.2446, 0.7964], ["O", 0.3409, 0.7765, 0.8073], ["O", 0.3885, 0.4566, 0.9682], ["Ge", 0.0621, 0.5309, 0.7923], ["O", 0.9222, 0.0321, 0.4956], ["O", 0.7486, 0.2008, 0.4842], ["O", 0.042, 0.1292, 0.5952], ["O", 0.1245, 0.4162, 0.8221], ["O", 0.5436, 0.8232, 0.6563], ["O", 0.3193, 0.0101, 0.8111], ["Ge", 0.2608, 0.8519, 0.9286], ["Ge", 0.2643, 0.4347, 0.4926], ["O", 0.1691, 0.1997, 0.9151], ["O", 0.1565, 0.5178, 0.5125], ["O", 0.5371, 0.9087, 0.9434], ["O", 0.5218, 0.6477, 0.9332], ["Ge", 0.0831, 0.2027, 0.499], ["O", 0.9894, 0.1802, 0.6828], ["Ge", 0.3759, 0.7391, 0.8544], ["O", 0.296, 0.0595, 0.4584], ["O", 0.9571, 0.2481, 0.52], ["Ge", 0.6393, 0.0112, 0.9422], ["O", 0.9303, 0.716, 0.6335], ["O", 0.6312, 0.247, 0.6054], ["O", 0.8337, 0.8466, 0.5348], ["Ge", 0.718, 0.1288, 0.6032], ["O", 0.1616, 0.1048, 0.5253], ["O", 0.3084, 0.616, 0.8707], ["Ge", 0.7049, 0.4302, 0.853], ["Ge", 0.7531, 0.1795, 0.8732], ["O", 0.2107, 0.4477, 0.7544], ["Ge", 0.3059, 0.2465, 0.9085], ["Ge", 0.067, 0.8132, 0.7393], ["Ge", 0.31, 0.2406, 0.6172], ["O", 0.9558, 0.9492, 0.6281], ["O", 0.8693, 0.4106, 0.4423], ["O", 0.5816, 0.3079, 0.4531], ["O", 0.2277, 0.684, 0.4675], ["O", 0.0131, 0.725, 0.5141], ["O", 0.1686, 0.9101, 0.7575], ["O", 0.1012, 0.9166, 0.4766], ["O", 0.8559, 0.506, 0.6022], ["O", 0.3484, 0.1766, 0.8659], ["Ge", 0.8492, 0.143, 0.5169], ["O", 0.7321, 0.3817, 0.5469], ["O", 0.3647, 0.4376, 0.8185], ["Ge", 0.7116, 0.7691, 0.5395], ["O", 0.205, 0.1964, 0.6492], ["O", 0.3291, 0.817, 0.972], ["O", 0.4143, 0.3207, 0.6397], ["Ge", 0.4644, 0.9062, 0.6877], ["O", 0.1256, 0.3967, 0.9618], ["Ge", 0.0001, 0.8365, 0.8257], ["Ge", 0.8014, 0.5106, 0.5561], ["Ge", 0.6056, 0.33, 0.5653], ["O", 0.5563, 0.0647, 0.4771], ["Ge", 0.2594, 0.1349, 0.8285], ["Ge", 0.9112, 0.8431, 0.6581], ["Ge", 0.4962, 0.7329, 0.4848], ["Ge", 0.656, 0.8729, 0.6282], ["O", 0.7293, 0.4869, 0.747], ["O", 0.3779, 0.0008, 0.6628], ["O", 0.4107, 0.2225, 0.9426], ["O", 0.5818, 0.4336, 0.683], ["O", 0.6999, 0.0745, 0.9032], ["O", 0.9007, 0.4419, 0.9753], ["Ge", 0.3535, 0.4744, 0.8664], ["O", 0.0962, 0.6046, 0.984], ["Ge", 0.2446, 0.3741, 0.7973]]}, "structure_after_r2scan": {"lattice_angstrom": [[11.81, 0.0, 0.0], [0.0, 11.81, 0.0], [0.0, 0.0, 34.885]], "sites_fractional": [["In", 0.9884, 0.9972, 0.4342], ["In", 0.2408, 0.2237, 0.4318], ["In", 0.9927, 0.4869, 0.401], ["In", 0.2737, 0.7581, 0.4189], ["In", 0.4553, 0.9921, 0.4353], ["In", 0.748, 0.2821, 0.4249], ["In", 0.4868, 0.4644, 0.432], ["In", 0.7687, 0.7631, 0.43], ["P", 0.1369, 0.3552, 0.3788], ["P", 0.3786, 0.1291, 0.3826], ["P", 0.1292, 0.8859, 0.384], ["P", 0.3821, 0.6136, 0.3798], ["P", 0.6211, 0.3904, 0.3774], ["P", 0.8652, 0.1257, 0.3867], ["P", 0.621, 0.877, 0.3892], ["P", 0.8725, 0.6418, 0.3748], ["In", 0.9931, 0.2397, 0.34], ["In", 0.253, 0.0044, 0.3397], ["In", 0.0118, 0.7617, 0.3383], ["In", 0.2515, 0.4988, 0.3385], ["In", 0.5023, 0.2516, 0.3391], ["In", 0.7439, 0.9966, 0.3428], ["In", 0.5064, 0.7503, 0.3419], ["In", 0.7522, 0.5075, 0.3365], ["P", 0.125, 0.125, 0.2962], ["P", 0.375, 0.375, 0.2962], ["P", 0.125, 0.625, 0.2962], ["P", 0.375, 0.875, 0.2962], ["P", 0.625, 0.125, 0.2962], ["P", 0.875, 0.375, 0.2962], ["P", 0.625, 0.625, 0.2962], ["P", 0.875, 0.875, 0.2962], ["In", 0.0, 0.0, 0.2539], ["In", 0.25, 0.25, 0.2539], ["In", 0.0, 0.5, 0.2539], ["In", 0.25, 0.75, 0.2539], ["In", 0.5, 0.0, 0.2539], ["In", 0.75, 0.25, 0.2539], ["In", 0.5, 0.5, 0.2539], ["In", 0.75, 0.75, 0.2539], ["P", 0.125, 0.375, 0.2116], ["P", 0.375, 0.125, 0.2116], ["P", 0.125, 0.875, 0.2116], ["P", 0.375, 0.625, 0.2116], ["P", 0.625, 0.375, 0.2116], ["P", 0.875, 0.125, 0.2116], ["P", 0.625, 0.875, 0.2116], ["P", 0.875, 0.625, 0.2116], ["In", 0.0, 0.25, 0.1693], ["In", 0.25, 0.0, 0.1693], ["In", 0.0, 0.75, 0.1693], ["In", 0.25, 0.5, 0.1693], ["In", 0.5, 0.25, 0.1693], ["In", 0.75, 0.0, 0.1693], ["In", 0.5, 0.75, 0.1693], ["In", 0.75, 0.5, 0.1693], ["P", 0.125, 0.125, 0.1269], ["P", 0.375, 0.375, 0.1269], ["P", 0.125, 0.625, 0.1269], ["P", 0.375, 0.875, 0.1269], ["P", 0.625, 0.125, 0.1269], ["P", 0.875, 0.375, 0.1269], ["P", 0.625, 0.625, 0.1269], ["P", 0.875, 0.875, 0.1269], ["In", 0.008, 0.9931, 0.0835], ["In", 0.2523, 0.2472, 0.0855], ["In", 0.0007, 0.5008, 0.0843], ["In", 0.256, 0.7453, 0.0809], ["In", 0.4974, 0.0001, 0.085], ["In", 0.7451, 0.2554, 0.0855], ["In", 0.5023, 0.4972, 0.0819], ["In", 0.7433, 0.7547, 0.0845], ["P", 0.1303, 0.3727, 0.0457], ["P", 0.3797, 0.1295, 0.042], ["P", 0.1425, 0.8852, 0.0382], ["P", 0.3884, 0.6249, 0.0367], ["P", 0.6256, 0.369, 0.0389], ["P", 0.8811, 0.1336, 0.0467], ["P", 0.6072, 0.8676, 0.0421], ["P", 0.8704, 0.6299, 0.0441], ["In", 0.997, 0.2635, 0.0003], ["In", 0.2644, 0.0409, 0.989], ["In", 0.0173, 0.7424, 0.0062], ["In", 0.2602, 0.4922, 0.997], ["In", 0.488, 0.2486, 0.9917], ["In", 0.7317, 0.021, 0.0156], ["In", 0.503, 0.7567, 0.981], ["In", 0.7555, 0.5047, 0.9976], ["Ge", 0.8571, 0.5701, 0.642], ["O", 0.539, 0.1717, 0.6819], ["Ge", 0.3459, 0.9827, 0.6147], ["O", 0.1164, 0.5531, 0.6163], ["O", 0.9928, 0.4165, 0.7686], ["O", 0.8201, 0.1266, 0.6333], ["O", 0.5145, 0.6016, 0.4647], ["Ge", 0.6058, 0.0979, 0.719], ["Ge", 0.0648, 0.9713, 0.5942], ["O", 0.5205, 0.4328, 0.5824], ["O", 0.5706, 0.1817, 0.7587], ["O", 0.3084, 0.9106, 0.5206], ["O", 0.2895, 0.365, 0.9011], ["Ge", 0.3757, 0.445, 0.5744], ["O", 0.1018, 0.1081, 0.9836], ["O", 0.9436, 0.7167, 0.8641], ["Ge", 0.6126, 0.661, 0.8872], ["O", 0.661, 0.7845, 0.5868], ["O", 0.0075, 0.9973, 0.9075], ["O", 0.333, 0.8138, 0.8828], ["O", 0.5244, 0.7023, 0.8499], ["Ge", 0.9822, 0.0403, 0.8597], ["O", 0.1883, 0.2968, 0.4899], ["O", 0.9549, 0.8228, 0.7067], ["O", 0.9243, 0.1963, 0.9507], ["O", 0.3724, 0.449, 0.5242], ["Ge", 0.0752, 0.4516, 0.6501], ["O", 0.4151, 0.7075, 0.5295], ["O", 0.6673, 0.4451, 0.9513], ["Ge", 0.8328, 0.1791, 0.68], ["O", 0.3791, 0.7934, 0.7163], ["O", 0.418, 0.8217, 0.4517], ["O", 0.9711, 0.7488, 0.7804], ["O", 0.0994, 0.0826, 0.8334], ["O", 0.7935, 0.3209, 0.6806], ["Ge", 0.2761, 0.4355, 0.7174], ["O", 0.2813, 0.3321, 0.5839], ["O", 0.509, 0.4296, 0.8898], ["Ge", 0.5908, 0.1992, 0.488], ["O", 0.9007, 0.4936, 0.5183], ["O", 0.7605, 0.1004, 0.5555], ["Ge", 0.762, 0.783, 0.9475], ["O", 0.7761, 0.8886, 0.6557], ["Ge", 0.4794, 0.3055, 0.6881], ["O", 0.3523, 0.5629, 0.6027], ["O", 0.2107, 0.9544, 0.598], ["O", 0.2593, 0.2008, 0.7915], ["Ge", 0.2313, 0.6429, 0.611], ["O", 0.7589, 0.6197, 0.4631], ["O", 0.9581, 0.5107, 0.6728], ["O", 0.753, 0.0936, 0.7111], ["O", 0.7532, 0.9316, 0.9586], ["O", 0.5374, 0.2338, 0.5329], ["Ge", 0.0589, 0.1945, 0.6398], ["O", 0.3852, 0.1196, 0.6007], ["O", 0.4163, 0.8728, 0.5902], ["Ge", 0.3342, 0.8068, 0.5544], ["Ge", 0.2106, 0.9906, 0.4964], ["O", 0.729, 0.5507, 0.6658], ["O", 0.6163, 0.0071, 0.6134], ["O", 0.2549, 0.728, 0.6513], ["O", 0.0045, 0.5763, 0.4541], ["Ge", 0.5315, 0.4751, 0.9378], ["O", 0.0738, 0.1559, 0.4507], ["O", 0.7086, 0.7675, 0.9009], ["O", 0.6891, 0.6977, 0.9796], ["O", 0.545, 0.9641, 0.7219], ["Ge", 0.2339, 0.8587, 0.8018], ["O", 0.8866, 0.1514, 0.8647], ["O", 0.3437, 0.5611, 0.7044], ["O", 0.8352, 0.4458, 0.8232], ["O", 0.0335, 0.3328, 0.6244], ["O", 0.6191, 0.3677, 0.8135], ["O", 0.9113, 0.7536, 0.9484], ["O", 0.0224, 0.9143, 0.5521], ["Ge", 0.0397, 0.1158, 0.937], ["O", 0.148, 0.6797, 0.7221], ["Ge", 0.2814, 0.6942, 0.6994], ["O", 0.7944, 0.2657, 0.7695], ["O", 0.3709, 0.3228, 0.7219], ["O", 0.2438, 0.9582, 0.9389], ["Ge", 0.8676, 0.5284, 0.4715], ["Ge", 0.0019, 0.6994, 0.9094], ["O", 0.9161, 0.9323, 0.8333], ["O", 0.9926, 0.5531, 0.9157], ["Ge", 0.7193, 0.4377, 0.6983], ["O", 0.7253, 0.3091, 0.8833], ["O", 0.1315, 0.8281, 0.837], ["O", 0.6777, 0.1351, 0.8269], ["O", 0.6995, 0.5515, 0.872], ["O", 0.7048, 0.6118, 0.5429], ["O", 0.9036, 0.8477, 0.4549], ["O", 0.6146, 0.7959, 0.5001], ["Ge", 0.9558, 0.866, 0.5078], ["O", 0.173, 0.4052, 0.6835], ["O", 0.1284, 0.7551, 0.9238], ["O", 0.6136, 0.109, 0.978], ["O", 0.2157, 0.7306, 0.5712], ["Ge", 0.0349, 0.4917, 0.9592], ["O", 0.3239, 0.4033, 0.4485], ["Ge", 0.1004, 0.6373, 0.4893], ["Ge", 0.8493, 0.4038, 0.7748], ["Ge", 0.6634, 0.239, 0.7922], ["O", 0.3279, 0.7434, 0.8056], ["O", 0.4315, 0.4196, 0.9705], ["Ge", 0.064, 0.499, 0.8066], ["O", 0.913, 0.0255, 0.4944], ["O", 0.7458, 0.1978, 0.4834], ["O", 0.0304, 0.1151, 0.5988], ["O", 0.1384, 0.3824, 0.8305], ["O", 0.5523, 0.8137, 0.6581], ["O", 0.3085, 0.9809, 0.812], ["Ge", 0.266, 0.818, 0.9277], ["Ge", 0.2589, 0.43, 0.4936], ["O", 0.1348, 0.1932, 0.9089], ["O", 0.1499, 0.5136, 0.5122], ["O", 0.5234, 0.9003, 0.9436], ["O", 0.5253, 0.6268, 0.9283], ["Ge", 0.0794, 0.1971, 0.4999], ["O", 0.9817, 0.1681, 0.6826], ["Ge", 0.3756, 0.7074, 0.8519], ["O", 0.2899, 0.0538, 0.4589], ["O", 0.9524, 0.2402, 0.5206], ["Ge", 0.6227, 0.0053, 0.9408], ["O", 0.8992, 0.7071, 0.6322], ["O", 0.633, 0.2436, 0.6065], ["O", 0.8222, 0.84, 0.5312], ["Ge", 0.7074, 0.1177, 0.6022], ["O", 0.1567, 0.0985, 0.5262], ["O", 0.3212, 0.5779, 0.8681], ["Ge", 0.7108, 0.4199, 0.85], ["Ge", 0.7412, 0.166, 0.8709], ["O", 0.2229, 0.4414, 0.764], ["Ge", 0.279, 0.2198, 0.9104], ["Ge", 0.0566, 0.7851, 0.7405], ["Ge", 0.3158, 0.2362, 0.6206], ["O", 0.0163, 0.9126, 0.6373], ["O", 0.8669, 0.4094, 0.4396], ["O", 0.579, 0.3092, 0.4544], ["O", 0.2216, 0.6758, 0.4659], ["O", 0.009, 0.7215, 0.5143], ["O", 0.1584, 0.8812, 0.7586], ["O", 0.0956, 0.9126, 0.478], ["O", 0.8575, 0.4979, 0.5985], ["O", 0.3266, 0.1485, 0.8687], ["Ge", 0.8436, 0.1369, 0.5167], ["O", 0.7261, 0.3741, 0.545], ["O", 0.3803, 0.3852, 0.8228], ["Ge", 0.7043, 0.76, 0.5393], ["O", 0.2056, 0.1812, 0.6486], ["O", 0.3341, 0.7426, 0.9637], ["O", 0.4075, 0.3277, 0.6451], ["Ge", 0.4623, 0.887, 0.6892], ["O", 0.1475, 0.3976, 0.9605], ["Ge", 0.9889, 0.805, 0.8266], ["Ge", 0.7963, 0.5023, 0.5536], ["Ge", 0.6029, 0.3234, 0.5661], ["O", 0.5534, 0.0655, 0.4753], ["Ge", 0.2454, 0.1041, 0.8296], ["Ge", 0.9122, 0.8321, 0.6585], ["Ge", 0.4866, 0.7283, 0.486], ["Ge", 0.6548, 0.8688, 0.627], ["O", 0.7695, 0.4859, 0.7424], ["O", 0.3679, 0.9737, 0.664], ["O", 0.3526, 0.1819, 0.9527], ["O", 0.5754, 0.4093, 0.7012], ["O", 0.6639, 0.0711, 0.899], ["O", 0.9177, 0.4296, 0.9824], ["Ge", 0.3727, 0.4383, 0.8691], ["O", 0.1015, 0.5994, 0.9875], ["Ge", 0.2517, 0.3442, 0.8016]]}, "definitions": "The barrier for holes is the channel's valence edge less the insulator's, and that for electrons is the insulator's conduction edge less the channel's. By our own rule, the glass's valence edge passes over one filled level for every 20 anions, which in oxides usually puts it 0.2 to 0.7 eV under the highest, and with nitrogen can put it further. Its conduction edge passes over up to as many empty levels that are spread over fewer than ten atoms.", "run_times": ["r²SCAN and HSE06 on the channel's crystal in our DFT code (8 atoms): 28 s on 16 vCPUs (AMD EPYC).", "melt, quench and vibrations of the glass with PET-MAD, 6 runs (114 atoms): 2,234 to 2,953 s each on 4 vCPUs (AMD EPYC).", "r²SCAN relaxation of the glass in our DFT code, 6 runs (114 atoms): 148 to 634 s each on 16 vCPUs (AMD EPYC, Intel Xeon).", "levels of the glass in our DFT code, once with HSE06 and twice with dielectric-dependent PBE0, 6 runs (114 atoms): 408 to 4,064 s each on 16 vCPUs (AMD EPYC, Intel Xeon).", "melt and quench of the insulator on the channel with PET-MAD, 10 runs (259 atoms): 1,018 to 1,522 s each on 16 vCPUs (AMD EPYC, Intel Xeon).", "r²SCAN relaxation of the stack in our DFT code, 10 runs (259 atoms): 224 to 1,243 s each on 16 vCPUs (AMD EPYC, Intel Xeon)."]}